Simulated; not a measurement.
{"formula": "Mg3(BO3)(OH)3", "space_group": "P6_3/m", "property": "band gap", "method": {"name": "HSE06, without phonons or spin–orbit coupling, but for the values that name the coupling", "program": "dft"}, "notes": ["Coordinates of k are in the reciprocal axes of the conventional cell."], "values": {"band_gap_eV": 5.3, "gap_type": "direct", "valence_top_at": "Γ", "conduction_bottom_at": "Γ", "least_direct_gap_eV": 5.3, "band_gap_with_spin_orbit_eV": 5.3}, "structure": {"cell": {"a": 9.013, "c": 3.15}, "sites": [["Mg", "6h", 0.3767, 0.0336, 0.25], ["H", "6h", 0.1712, 0.1667, 0.25], ["B", "2c", "1/3", "2/3", 0.25], ["O", "6h", 0.1572, 0.6013, 0.25], ["O", "6h", 0.292, 0.2064, 0.25]], "relaxed_in": "r²SCAN", "starting_structure": "a calculated one from the Materials Project"}, "ground_state": {"method": "r²SCAN", "program": "dft", "energy_above_hull_meV_per_atom": 11, "band_gap_eV": 4.1, "magnetic_order": "none"}, "notes_on_the_results": {"notes": ["The valence bands are as high at a point near k = (0.13, 0.2, 0.23), to within 0.01 eV.", "Spin–orbit coupling doesn't change the gap in r²SCAN on this structure, and so is taken not to change HSE06's."], "on_the_method": {"known_error": "In our tests on crystals other than halides to which it gave 4 to 6 eV, HSE06 missed 14 measured band gaps by 0.4 eV on average, nearly always too narrow, and 28 edges of absorption by as much, either way."}}, "run_times": {"this_property": ["HSE06 single point with band energies (26 atoms, 24 k-points, bands at 3 k-points): 18 s on 16 vCPUs (AMD EPYC).", "r²SCAN+SOC single point with band energies (26 atoms, 63 k-points, with a search for the band edges over many further k-points): 11 s on 16 vCPUs (AMD EPYC).", "Together these used 7.7 vCPU-minutes.", "Of these, the runs added for a study of the band edges with spin–orbit coupling (methods run: r²SCAN+SOC) used 2.9 vCPU-minutes.", "A calculation may also rest on runs that weren't added for it."]}}